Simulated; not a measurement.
{"formula": "Rb2PuSnTe4", "space_group": "P2/m", "property": "magnetic ground state among collinear orders", "method": {"name": "r²SCAN+rVV10", "program": "dft", "known_error": "On compounds of Ce, Yb and the actinides in our tests, it told rightly whether a magnet has a net moment or is an antiferromagnet in 29 of 41, and gave moments to 30 of 43 that have no magnetic order."}, "notes": ["The moments are spins alone, and a site's is that within a sphere whose radius is about 0.4 of its atom's shortest bond.", "A label such as Te1 counts that element's sites, in the structure's order.", "The values with spin–orbit coupling rest on a further run, with no atom moved and the spins started along c. All the others leave it out. A small change in an actinide's spin doesn't show that the coupling matters little.", "The polarisation is averaged over about 0.1 eV.", "A partly filled 5f shell has several states in r²SCAN, and a calculation can end in one that is up to 0.1 eV per atom above the lowest, with another gap and another ranking of the magnetic orders. In our tests, r²SCAN's volumes for metals with moments on plutonium ran from 6% too small to 10% too large.", "The moments on plutonium are the spins alone, without the orbital moment, which opposes the spin and is usually as large or larger. The real moments on plutonium, and their order, may be quite different, and in many such metals they vanish. With five 5f electrons plutonium's real moment is about 1 μB at most, and with six it is zero, so a larger spin here doesn't mean a larger real moment.", "r²SCAN+rVV10 can give a metal moments that are too large, or that the real one lacks, and can choose the wrong order."], "caution": "Some of these results are doubtful; see the notes after them.", "structure": {"cell": {"a": 7.992, "b": 4.508, "c": 8.762, "beta": 106.85}, "sites": [["Rb", "1a", 0, 0, 0], ["Rb", "1e", 0.5, 0.5, 0], ["Pu", "1f", 0, 0.5, 0.5], ["Sn", "1g", 0.5, 0, 0.5], ["Te", "2m", 0.2345, 0, 0.7007], ["Te", "2n", 0.266, 0.5, 0.3012]], "relaxed_in": "r²SCAN+rVV10", "starting_structure": "a calculated one from the Alexandria database"}, "values": {"magnetic_order": "ferromagnetic", "kind_of_order_is_decided_in_this_method": false, "net_moment_μB_per_formula_unit": 4.67, "magnetisation_T": 0.18, "site_moments_μB": {"Pu": [4.86, 4.83], "Te1": -0.09, "Te2": -0.05}, "spin_polarisation_at_fermi_level_percent": 16, "with_spin_orbit": {"sizes_of_spin_moments_μB": {"Pu": 4.59}, "net_spin_moment_μB_per_formula_unit": 4.36}, "without_it_on_the_same_k_points": {"sizes_of_spin_moments_μB": {"Pu": 4.84}, "net_spin_moment_μB_per_formula_unit": 4.7}, "list_of_orders": [{"order": "spins opposed in none of the Pu–Pu pairs at 4.52 Å, all at 7.97 Å and all at 8.77 Å", "energy_meV_per_magnetic_atom": -3.6}, {"order": "spins opposed in all of the Pu–Pu pairs at 4.52 Å, all at 7.97 Å and none at 8.77 Å", "energy_meV_per_magnetic_atom": -1.1}, {"order": "spins opposed in all of the Pu–Pu pairs at 4.52 Å, all at 7.97 Å and all at 8.77 Å", "energy_meV_per_magnetic_atom": -0.2}, {"order": "parallel spins", "energy_meV_per_magnetic_atom": 0}]}, "ground_state": {"method": "r²SCAN+rVV10", "program": "dft", "energy_above_hull_meV_per_atom": 46}, "notes_on_the_results": {"notes": ["By their coarse meshes of k-points, the list's energies can be several meV off.", "The magnetic order is undecided, since the lowest states are too close to rank with confidence. One of them has a net moment of 0.1 μB per formula unit, and the values are for another.", "This is the lowest state found from nine collinear starts. The list's distances and energies, per Pu, are from rougher runs with fewer k-points, on the structure to which parallel spins first relaxed. With the two compared states relaxed and with the full k-points, the best other state (spins opposed in half of the pairs at 4.52 Å, half at 7.97 Å and all at 8.77 Å) lies 0.2 meV per Pu higher. The list leaves out further states, from +2.5 up.", "Parallel spins gain 14.9 meV per Pu by a distortion that changes the crystal's symmetry, to which an opposed order led, and the comparison allows for that. Much of that gain may come from another filling of the f orbitals, and not from the atoms' moves.", "A distortion to a lower symmetry strains the crystal by up to 0.5% and shifts atoms by up to 0.09 Å, which is averaged out in the structure that is given. Before that averaging, Pu has 6 Te at 3.10 to 3.14 Å.", "It isn't a half-metal: the minority spin has a gap of 1.68 eV, but the Fermi level lies 0.20 eV below it. DFT can miss strong correlation in the 5f bands of plutonium, so the real states at the Fermi level may be quite different."]}}